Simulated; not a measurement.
{"formula": "La2Rh3AgGe4", "space_group": "P-4m2", "property": "orbital make-up of the electronic states", "method": {"name": "r²SCAN, with Löwdin's projections of the states", "program": "our DFT code", "known_error": "In our tests on 61 crystals, our DFT code and VASP agreed within 0.05 eV on a centre and 1 point on a share nine times in ten, but another choice of orbitals often changes a share by 10 to 60% of itself, and typically moves a centre by 0.1 eV, or by 0.3 for an early metal's d and 0.7 for a metal's p."}, "notes": ["Our DFT code projects the states on free atoms' orbitals, made orthogonal by Löwdin's method, and our own script averages over energy, so counts and shares are approximate.", "A shell's centre is the mean energy of the middle 80% of its filled states, over all its element's atoms, and its marks are the means around their 10% and 90% points. Its count includes its share of the bonds, so a formally empty shell has one too.", "Energies are from the Fermi level, and states are counted down to −12 eV, or −17 for La 5d, Ge 4s and Ge 4p. A shell may have gaps between its marks, so its centre is a mean and needn't be a level. Weight in a distant band can pull a mark far out, and the centre too.", "Densities of states are of both spins, and are converged to about 5%, except beside narrow peaks and in dips. Those at the Fermi level are averaged over about 0.1 eV, so beside a steep edge they take in its tail.", "The rest of the states lies in shells that aren't named, such as most elements' outer s, or in no orbital, as between the atoms. Most metals' empty p shells aren't projected on, so their neighbours' counts and shares take in part of that weight.", "The d shell of La is wide enough to take in part of the neighbours' states, so its weight in the filled states and at the Fermi level can be too high.", "The f shell of La is empty in the free atom, so its count is mixed in from other states, and its weight in the filled states and at the Fermi level depends much on the projection."], "structure": {"cell": {"a": 4.362, "c": 10.1}, "sites": [["La", "2g", 0, 0.5, 0.2593], ["Rh", "1a", 0, 0, 0], ["Rh", "2g", 0, 0.5, 0.6201], ["Ag", "1b", 0.5, 0.5, 0], ["Ge", "1c", 0.5, 0.5, 0.5], ["Ge", "1d", 0, 0, 0.5], ["Ge", "2g", 0, 0.5, 0.8623]], "relaxed_in": "r²SCAN", "starting_structure": "a calculated one from the Alexandria database"}, "values": {"filled_shells": {"La 5d": {"electrons_per_atom": 2.1, "centre_eV": -2.52, "lower_mark_eV": -7.9, "upper_mark_eV": -0.3}, "La 4f": {"electrons_per_atom": 0.2, "centre_eV": -1.79, "lower_mark_eV": -5.3, "upper_mark_eV": -0.2}, "Rh 4d": {"electrons_per_atom": 8.4, "centre_eV": -2.54, "lower_mark_eV": -4.5, "upper_mark_eV": -0.9}, "Ag 4d": {"electrons_per_atom": 9.7, "centre_eV": -5.54, "lower_mark_eV": -6.1, "upper_mark_eV": -4.1}, "Ge 4s": {"electrons_per_atom": 1.4, "centre_eV": -8.93, "lower_mark_eV": -10.1, "upper_mark_eV": -4.2}, "Ge 4p": {"electrons_per_atom": 2.8, "centre_eV": -3.12, "lower_mark_eV": -6.0, "upper_mark_eV": -0.5}}, "states_at_the_fermi_level_per_eV_per_atom": 0.63, "mean_states_per_eV_per_atom_in_ranges_from_the_fermi_level": {"−1.5 to 0 eV": 0.66, "−0.3 to 0 eV": 0.67, "0 to 0.3 eV": 0.55, "0 to 1.5 eV": 0.42}, "shares_at_the_fermi_level_percent": {"Rh 4d": 32, "Ge 4p": 31, "La 5d": 24, "La 4f": 3, "Ge 4s": 2, "Ag 4d": 2, "the rest": 6}, "states_at_the_fermi_level_per_eV_per_atom_of_its_element": {"La 5d": 0.77, "La 4f": 0.083, "Rh 4d": 0.67, "Ag 4d": 0.11, "Ge 4s": 0.035, "Ge 4p": 0.49}}, "ground_state": {"method": "r²SCAN", "program": "our DFT code", "energy_above_hull_meV_per_atom": 70, "magnetic_order": "none"}, "notes_on_the_results": {"notes": ["Within 1.5 eV of the Fermi level the density of states, per eV and atom and averaged over about 0.1 eV, is highest (0.85) at −0.35 eV. Within 1.5 eV of the Fermi level it is lowest (0.32) at +0.85 eV."]}, "run_times": {"this_property": ["Our DFT code, r²SCAN single point with density of states (10 atoms, 256 k-points, 1,575-point k-mesh for the density of states): 50 s on 16 vCPUs (Intel Xeon)."]}}